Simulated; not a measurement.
{"formula": "C22H18CuN2O18Yb2", "space_group": "P-1", "property": "Bader charges", "method": {"name": "r²SCAN+rVV10, with Bader's analysis of the density", "program": "our DFT code", "known_error": "In our tests on over 100 crystals, our DFT code's and VASP's mean charges of an element differed by 0.01 e in the median, and by about 0.3 e at most, in perchlorates, where our DFT code's match a calculation with all the electrons."}, "notes": ["Sites are numbered by element in the order of the structure's list, and are given only where an element's atoms differ by 0.05 e or more.", "A Bader charge is not an oxidation state: in a salt it's usually smaller, and in an alloy it also counts how the atoms share the space.", "Our own script averages the atoms' charges, and gives any maximum of the density on a bond between two like atoms of a non-metal or metalloid to those atoms.", "The values leave out spin–orbit coupling.", "The remaining notes are on the crystal's structure and ground state.", "r²SCAN binds trivalent Yb too weakly, by about 0.6 eV for each Yb atom beyond its usual error, and divalent YbCl₂ by 0.4, in our tests against measurement. It also puts Yb's filled 4f levels too high, which narrows the gap of a compound of divalent Yb or closes it. r²SCAN binds monovalent Cu in oxides too weakly against divalent Cu and the metal, by about 0.1 eV for each Cu atom in our test against measurement. So it makes Cu₂O unstable against CuO and Cu, though the real one is stable.", "Beside the open 4f shell of trivalent Ce, Eu or Yb, the gap in r²SCAN+rVV10 usually opens at the 4f levels, and was 4 to 8 times too narrow in our tests on five oxides.", "r²SCAN+rVV10 can choose the wrong magnetic order, or give one to a crystal that really has none."], "caution": "The crystal's structure or ground state is in some doubt; see the notes after the results.", "values": {"mean_charges_e": {"N": -1.33, "H": 0.21, "Yb": 2.25, "Cu": 1.21, "C": 0.72, "O": -1.27}, "charges_of_unlike_sites_e": {"H1": 0.05, "H2": 0.12, "H3": 0.64, "H4": 0.06, "H5": 0.65, "H6": 0.06, "H7": 0.07, "H8": 0.13, "H9": 0.14, "C1": 0.02, "C2": 1.66, "C3": 0.54, "C4": 0.0, "C5": 1.79, "C6": 1.75, "C7": 0.01, "C8": 0.51, "C9": 1.67, "C10": -0.01, "C11": 0.02, "O1": -1.25, "O2": -1.29, "O3": -1.26, "O4": -1.19, "O5": -1.29, "O6": -1.3, "O7": -1.26, "O8": -1.31, "O9": -1.27}, "mean_basin_volumes_Å3": {"N": 12.3, "H": 5.2, "Yb": 11.9, "Cu": 10.0, "C": 7.8, "O": 16.2}}, "structure": {"cell": {"a": 6.455, "b": 7.861, "c": 12.916, "alpha": 102.68, "beta": 91.3, "gamma": 101.46}, "sites": [["N", "2i", 0.2137, 0.8899, 0.0498], ["H", "2i", 0.0037, 0.9465, 0.3666], ["H", "2i", 0.0767, 0.6302, 0.9799], ["H", "2i", 0.1023, 0.2244, 0.2963], ["H", "2i", 0.146, 0.8279, 0.2723], ["H", "2i", 0.1523, 0.3027, 0.4207], ["H", "2i", 0.2153, 0.8893, 0.5162], ["H", "2i", 0.3793, 0.9942, 0.4295], ["H", "2i", 0.3597, 0.5101, 0.0601], ["H", "2i", 0.3326, 0.2753, 0.8348], ["Yb", "2i", 0.4302, 0.5748, 0.6497], ["Cu", "1a", 0, 0, 0], ["C", "2i", 0.0875, 0.8362, 0.3513], ["C", "2i", 0.0731, 0.3313, 0.6496], ["C", "2i", 0.209, 0.7159, 0.0312], ["C", "2i", 0.2694, 0.8722, 0.436], ["C", "2i", 0.2739, 0.9205, 0.7757], ["C", "2i", 0.3522, 0.1974, 0.1179], ["C", "2i", 0.369, 0.6521, 0.0737], ["C", "2i", 0.3726, 0.0087, 0.1114], ["C", "2i", 0.3873, 0.7226, 0.4155], ["C", "2i", 0.4591, 0.045, 0.8447], ["C", "2i", 0.4618, 0.2277, 0.8663], ["O", "2i", 0.0932, 0.926, 0.8058], ["O", "2i", 0.1301, 0.3694, 0.5619], ["O", "2i", 0.1587, 0.4308, 0.7363], ["O", "2i", 0.2028, 0.2188, 0.0598], ["O", "2i", 0.2152, 0.2882, 0.3518], ["O", "2i", 0.3125, 0.8271, 0.6877], ["O", "2i", 0.4422, 0.6686, 0.3234], ["O", "2i", 0.43, 0.6464, 0.4885], ["O", "2i", 0.481, 0.3243, 0.1752]], "relaxed_in": "r²SCAN+rVV10", "starting_structure": "a measured one from the Crystallography Open Database"}, "ground_state": {"method": "r²SCAN+rVV10", "program": "our DFT code", "energy_above_hull_meV_per_atom": 155, "magnetic_order": "ferrimagnetic", "kind_of_order_is_decided_in_this_method": false}, "notes_on_the_results": {"notes": ["The remaining notes are on the crystal's structure and ground state.", "The magnetic order is undecided, since the lowest states are too close to rank with confidence.", "The ground state's band edges weren't searched for again with spin–orbit coupling, so its gap with that may be too wide."]}, "run_times": {"this_property": ["Our DFT code, r²SCAN+rVV10 single point with Bader charges (63 atoms, 64 k-points, spin-polarised): 6.0 min on 16 vCPUs (AMD EPYC)."]}}